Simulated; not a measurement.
{"material": "amorphous Ta₇₀Si₁₇Hf₁₃ oxide", "family": "amorphous high-κ oxides", "design": {"base": "Ta", "second": "Si", "second_percent": 17, "third": "Hf", "third_percent": 13, "fourth": null, "fourth_percent": 0, "nitrogen": 0}, "nominal_atomic_percent": {"Hf": 3.88, "O": 70.15, "Si": 5.07, "Ta": 20.9}, "method": "One cell of this glass, which learned potentials quenched from the melt and DFT then relaxed. One cell's values scatter about the glass's. Springs kept the hot anions from pairing. So fast a quench leaves more disorder than a real glass has, and the composition may really crystallise or unmix. VASP then calculated the cells in r²SCAN+rVV10 at one k-point, without spin. A cell counts as relaxed if no force is over 0.15 eV/Å. A learned potential proposes how the ions follow a strain or a field, and directions in which it slides are pinned. That can leave one cell's modulus a fifth too high. The moduli are Voigt's averages, an upper bound. Neighbours are counted within 1.32 times the cation's usual distance to its three nearest anions, and their means are over the cations. The mean bond length averages each kind of bond's median. The formation energy is from the elements' crystals and molecules, whose runs had their own cutoff and k-meshes, with no correction. The electrons' responses are plain r²SCAN's. The spectrum is of independent electrons on a finer mesh, with the empty bands raised by HSE06's shift. Tauc's line is fitted where α is 30,000 to 200,000 per cm, and no gap is given where it ends well below the cells' lowest transitions. The index is at 633 nm, from ε∞ in a finite field, with that spectrum's dispersion.", "check_against_measurements": {"summary": "Against measurements on dense films and bulk glasses of oxides and oxynitrides, this method's mean error, and its root-mean-square error in a change, were: density 1% low and 5% (45 cases); Young's modulus 18% low and 21% (29 cases); index 1% high and 3% (34 cases); dielectric constant κ 3% low and 37% (76 cases); Tauc gap 13% low and 23% (31 cases, and 1 with no value). Over amorphous materials of all sorts, they were 1% high and 2% for 50 bond lengths, and 1% high and 13% for 53 coordination numbers. No formation energy or thermal conductivity was compared.", "properties": {"density": {"bar": "met", "least_change_taken_as_resolved": "12%"}, "Young's modulus": {"bar": "missed, with an error in a change of 21% (23% among films), against a bar of 11% and 64% for predicting no change", "least_change_taken_as_resolved": "26%"}, "refractive index": {"bar": "missed, with an error in a change of 4.1% among films, against a bar of 3.5% and 19% for predicting no change", "least_change_taken_as_resolved": "7%"}, "dielectric constant κ": {"bar": "missed, with an error in a change of 37% (45% among films), against a bar of 15% and 90% for predicting no change", "least_change_taken_as_resolved": "57%"}, "Tauc gap": {"bar": "missed, with an error in a change of 23%, against a bar of 9% and 39% for predicting no change", "least_change_taken_as_resolved": "26%"}, "mean bond length": {"bar": "missed, with an error in a change of 2.7% among films, against a bar of 2% and 22% for predicting no change", "least_change_taken_as_resolved": "4%"}, "mean coordination number": {"bar": "missed, with an error in a change of 13% (15% among films), against a bar of 10% and 69% for predicting no change", "least_change_taken_as_resolved": "17%"}}}, "atoms_in_the_cell": {"Hf": 4, "O": 68, "Si": 5, "Ta": 20}, "density_g_per_cm3": 6.682, "youngs_modulus_gpa": 65.352, "mean_coordination": 5.31, "mean_bond_length_angstrom": 1.918, "formation_energy_ev_per_atom": -3.067, "bulk_modulus_gpa": 43.367, "shear_modulus_gpa": 26.165, "failures": [], "structure_from_the_learned_potential": {"cubic_cell_side_angstrom": 11.13, "positions_angstrom": {"Hf": [[5.945, 4.456, 10.238], [10.128, 7.596, 5.755], [1.481, 6.471, 1.019], [6.462, 1.181, 9.93]], "O": [[2.891, 2.187, 4.34], [2.186, 5.639, 10.327], [10.071, 2.287, 9.505], [2.756, 1.791, 6.912], [2.881, 5.508, 4.173], [6.583, 3.886, 1.295], [10.8, 0.505, 8.174], [0.923, 3.645, 3.875], [9.425, 11.117, 5.828], [5.118, 4.613, 8.363], [4.48, 3.813, 6.111], [1.051, 10.191, 9.985], [5.172, 7.161, 8.078], [5.326, 10.663, 9.767], [8.111, 6.546, 1.799], [7.292, 4.376, 6.517], [3.269, 8.84, 9.282], [1.639, 9.977, 7.489], [3.119, 7.638, 1.294], [5.019, 9.653, 7.127], [5.222, 1.263, 3.14], [0.998, 7.008, 2.958], [3.276, 10.927, 5.284], [10.202, 4.344, 5.637], [9.131, 7.838, 4.033], [2.372, 1.411, 10.418], [2.764, 5.524, 7.265], [9.028, 2.32, 7.023], [0.858, 0.749, 5.431], [4.797, 2.375, 10.888], [5.678, 5.892, 5.312], [10.847, 5.696, 0.095], [5.734, 8.216, 10.8], [7.2, 8.645, 8.76], [0.577, 9.014, 5.105], [3.186, 8.654, 3.722], [7.249, 5.93, 10.358], [2.881, 3.494, 9.1], [7.349, 9.337, 2.176], [10.065, 8.997, 7.105], [0.768, 3.155, 10.765], [4.247, 4.666, 0.204], [8.925, 4.609, 9.012], [10.318, 9.569, 2.194], [2.089, 10.052, 1.77], [6.77, 2.208, 5.324], [4.665, 9.858, 1.895], [0.147, 4.728, 8.468], [0.733, 6.557, 5.789], [10.944, 0.536, 0.409], [7.753, 0.361, 3.625], [5.326, 1.722, 8.269], [4.818, 3.796, 3.337], [9.908, 4.769, 3.002], [9.115, 3.699, 0.649], [8.914, 8.423, 0.211], [1.036, 7.701, 8.662], [7.469, 4.279, 3.673], [2.049, 4.55, 1.602], [8.12, 0.588, 8.935], [6.456, 0.932, 1.02], [3.584, 7.592, 5.894], [0.589, 8.135, 0.296], [9.689, 2.38, 4.05], [7.136, 3.013, 9.868], [9.075, 6.399, 6.916], [5.714, 9.791, 4.34], [3.283, 2.513, 1.716]], "Si": [[1.75, 9.174, 8.879], [9.365, 1.374, 8.309], [2.4, 1.163, 5.463], [3.326, 8.994, 2.107], [10.497, 3.804, 4.163]], "Ta": [[5.17, 9.027, 9.001], [6.095, 3.99, 4.934], [4.607, 5.947, 6.874], [0.602, 1.181, 9.998], [5.27, 2.499, 1.666], [10.235, 4.204, 10.344], [2.82, 3.421, 11.062], [8.469, 1.352, 5.017], [8.272, 4.722, 2.015], [0.071, 10.343, 6.383], [2.735, 3.774, 3.299], [6.148, 10.822, 2.655], [4.056, 2.888, 7.76], [4.297, 9.408, 5.439], [1.542, 5.882, 8.618], [8.993, 4.556, 7.129], [0.49, 9.855, 0.868], [8.844, 8.34, 2.24], [7.456, 7.774, 10.347], [1.98, 7.138, 4.531]]}}, "structure_relaxed_by_dft": {"cubic_cell_side_angstrom": 11.139, "positions_angstrom": {"Hf": [[5.95, 4.444, 10.259], [10.146, 7.6, 5.759], [1.485, 6.471, 0.996], [6.483, 1.173, 9.947]], "O": [[2.915, 2.21, 4.367], [2.163, 5.646, 10.288], [10.086, 2.286, 9.491], [2.786, 1.779, 6.929], [2.884, 5.487, 4.206], [6.593, 3.891, 1.285], [10.812, 0.497, 8.162], [0.909, 3.616, 3.821], [9.454, 11.138, 5.815], [5.146, 4.605, 8.368], [4.499, 3.827, 6.106], [1.035, 10.202, 10.0], [5.108, 7.155, 8.152], [5.297, 10.701, 9.737], [8.143, 6.576, 1.728], [7.343, 4.389, 6.49], [3.26, 8.855, 9.313], [1.648, 9.986, 7.489], [3.113, 7.641, 1.28], [5.023, 9.618, 7.135], [5.218, 1.259, 3.15], [1.004, 6.965, 2.96], [3.282, 10.933, 5.278], [10.242, 4.345, 5.629], [9.148, 7.817, 4.03], [2.374, 1.41, 10.49], [2.769, 5.47, 7.292], [9.036, 2.317, 7.019], [0.867, 0.763, 5.432], [4.807, 2.378, 10.912], [5.695, 5.916, 5.347], [10.84, 5.698, 0.08], [5.75, 8.269, 10.836], [7.193, 8.623, 8.772], [0.596, 8.998, 5.107], [3.189, 8.631, 3.727], [7.231, 5.939, 10.374], [2.92, 3.465, 9.122], [7.352, 9.321, 2.216], [10.06, 9.021, 7.086], [0.768, 3.163, 10.742], [4.238, 4.667, 0.199], [8.901, 4.606, 9.027], [10.331, 9.606, 2.238], [2.077, 10.05, 1.78], [6.767, 2.237, 5.303], [4.666, 9.858, 1.899], [0.109, 4.726, 8.445], [0.75, 6.556, 5.846], [10.935, 0.546, 0.402], [7.746, 0.374, 3.634], [5.381, 1.747, 8.268], [4.83, 3.805, 3.322], [9.9, 4.794, 3.0], [9.135, 3.668, 0.663], [8.925, 8.527, 0.21], [1.01, 7.731, 8.677], [7.456, 4.341, 3.65], [2.043, 4.555, 1.587], [8.133, 0.568, 8.94], [6.458, 0.91, 1.022], [3.577, 7.574, 5.908], [0.579, 8.143, 0.318], [9.663, 2.397, 4.028], [7.155, 2.997, 9.902], [9.122, 6.406, 6.946], [5.717, 9.809, 4.349], [3.285, 2.518, 1.732]], "Si": [[1.745, 9.194, 8.893], [9.376, 1.361, 8.303], [2.417, 1.165, 5.473], [3.322, 8.996, 2.106], [10.5, 3.807, 4.143]], "Ta": [[5.165, 9.031, 9.027], [6.105, 4.02, 4.931], [4.597, 5.958, 6.897], [0.606, 1.187, 10.007], [5.271, 2.502, 1.687], [10.221, 4.192, 10.347], [2.814, 3.416, 11.069], [8.472, 1.365, 5.026], [8.277, 4.745, 1.99], [0.083, 10.356, 6.377], [2.732, 3.772, 3.295], [6.158, 10.82, 2.657], [4.088, 2.892, 7.763], [4.297, 9.404, 5.441], [1.498, 5.907, 8.585], [9.037, 4.558, 7.136], [0.471, 9.876, 0.877], [8.876, 8.354, 2.242], [7.471, 7.788, 10.382], [1.978, 7.129, 4.543]]}}, "run_times": ["melt and quench on the learned potential PET-MAD-S 1.6 (with VASP's single points, to correct its pressure), 6 runs (97 to 104 atoms): 3,654 to 4,964 s each on 4 vCPUs (AMD EPYC, Intel Xeon).", "r²SCAN+rVV10 relaxation in VASP, 6 runs (97 to 104 atoms): 300 to 1,032 s each on 16 vCPUs (AMD EPYC, Intel Xeon).", "r²SCAN response to a field in VASP, 4 runs (97 to 104 atoms): 1,903 to 3,742 s each on 16 vCPUs (AMD EPYC, Intel Xeon).", "r²SCAN+rVV10 force constants in VASP, 4 runs (97 to 104 atoms): 518 to 714 s each on 16 vCPUs (AMD EPYC).", "r²SCAN+rVV10 elastic constants in VASP, 6 runs (97 to 104 atoms): 556 to 1,859 s each on 16 vCPUs (AMD EPYC, Intel Xeon).", "HSE06 levels in VASP, 4 runs (97 to 104 atoms): 213 to 329 s each on 16 vCPUs (AMD EPYC, Intel Xeon).", "r²SCAN optical spectrum in VASP, 4 runs (97 to 104 atoms): 615 to 851 s each on 16 vCPUs (AMD EPYC, Intel Xeon)."]}